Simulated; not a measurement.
{"formula": "Y8P3Te4S", "space_group": "R-3m", "property": "surface energy and work function", "of": {"face": "(1 0 -1 1)", "terminations": ["half a plane of Y, with 2 Y at 0.18 Å and P2Te2 at 1.76 Å beneath it as cut", "half a plane of Y, with PTe2S at 1.60 Å beneath it as cut"]}, "method": {"name": "r²SCAN+rVV10 on a slab", "program": "dft", "known_error": "In our r²SCAN tests, work functions were 0.2 eV too low on average and up to 0.7 (37 faces of 16 crystals), and five elements' mean surface energies within 21% of measurement; compounds' are untested."}, "notes": ["The surface stress is rough: in our test on one face of a metal, it went from 0.8 to 1.9 N/m with the mesh and the thickness.", "The cut leaves half of one plane on each side, and a face that ends in a whole plane can have very different values.", "The cut breaks 11.6 Y–Te (3.10 to 3.13 Å), 5.0 Y–P (2.77 to 2.79 Å) and 3.3 Y–S (2.81 Å) bonds per nm², for the two new faces together.", "The slab's two sides differ, so its energy and stress are their means, and any pair of numbers is in the order of the terminations.", "The slab is bare and stoichiometric. A learned potential (PET-OMat) chose its cut and starting positions, from which r²SCAN+rVV10 relaxed it, with its middle held. A reconstruction may have been missed, and no other thickness was tried.", "The values leave out spin–orbit coupling."], "values": {"mean_surface_energy_J_per_m2": 1.5, "work_function_eV": [3.36, 2.45], "mean_tensile_surface_stress_averaged_over_directions_N_per_m": 0.4, "outer_atoms_move_out_from_slab_middle_A": [{"Y": -0.26}, {"Y": -0.42}]}, "structure": {"cell": {"a": 8.191, "c": 21.029}, "sites": [["Y", "6c", 0, 0, 0.2366], ["Y", "18h", 0.1647, 0.8353, 0.097], ["P", "9d", 0.5, 0, 0.5], ["Te", "3a", 0, 0, 0], ["Te", "9e", 0.5, 0, 0], ["S", "3b", 0, 0, 0.5]], "relaxed_in": "r²SCAN+rVV10", "starting_structure": "a calculated one from the Alexandria database", "slab": {"atoms": 32, "thickness_A": 13.4, "surface_cell": {"a": 8.19, "b": 8.46, "gamma": 119.0}}}, "ground_state": {"method": "r²SCAN+rVV10", "program": "dft", "energy_above_hull_meV_per_atom": 14, "magnetic_order": "none"}, "notes_on_the_results": {"notes": ["Another cut of this face gives 1.5 J/m², as the mean of its two sides."]}, "run_times": {"this_property": ["The learned potential PET-OMat, first guess at the structure, which DFT may not use (16 atoms): 8 s on 4 vCPUs (AMD EPYC).", "The learned potential PET-OMat, screening and relaxations of candidate slabs, 3 runs (at most 112 atoms): from 30 s (1 face) to 2.9 min (13 faces) on 16 vCPUs, summing to 4.3 min.", "r²SCAN+rVV10 relaxation in a fixed cell, 4 runs (32 atoms, 25 k-points, cell with vacuum): from 28 s (4 steps) to 3.0 min (6 steps) on 16 vCPUs, summing to 5.9 min.", "r²SCAN+rVV10 single point, 7 runs: from 26 s (16 atoms, 490 k-points) to 1.7 min (32 atoms, 49 k-points, cell with vacuum) on 16 vCPUs, summing to 8.3 min.", "Together these used 5.0 vCPU-hours.", "These runs were for 4 cuts of its faces together."]}}